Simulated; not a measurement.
{"formula": "La4Si2O7S3", "space_group": "I4_1/amd", "property": "point defect", "of": {"defect": "V on La's site", "site": ["La", "16h", 0, 0.0124, 0.3424]}, "method": {"name": "r²SCAN supercell at one k-point, searched from several starting structures in PBEsol, relaxed in VASP, given its energies by single points in our DFT code, corrected for its size, and set against HSE06's band edges", "program": "VASP 6.6.1 for the supercells' structures, with our DFT code for their energies, our DFT code for the band edges and the permittivity, our DFT code for the search for higher spins, and pydefect 0.10.1 for the correction", "known_error": "Twenty-nine levels of Ti to Cu, nearly all in tetrahedral semiconductors, were 0.2 eV from measured ones on average, but both in gaps of over 3.5 eV were 0.8 too high; formation energies were 0.5 eV off for Schottky and Frenkel pairs, nearly all in halides, and a like calculation of neutral oxygen vacancies was 0.8 eV off. All those tests but the oxygen vacancies' had VASP's energies for the supercells, and not our DFT code's. For those energies the cells weren't relaxed again in our DFT code, which would usually change the energies only slightly. A capture's relaxation and emission peak are more sensitive to that."}, "notes": ["The remaining notes are on the crystal's structure and ground state.", "The gap in r²SCAN is typically 20 to 30% too narrow, by our tests."], "structure": {"origin_choice": 2, "cell": {"a": 12.159, "c": 14.443}, "sites": [["La", "16g", 0.1709, 0.4209, 0.875], ["La", "16h", 0, 0.0124, 0.3424], ["Si", "16h", 0, 0.1266, 0.0977], ["O", "8e", 0, 0.25, 0.1435], ["O", "16h", 0, 0.0264, 0.1742], ["O", "32i", 0.1164, 0.11, 0.044], ["S", "4a", 0, 0.75, 0.125], ["S", "4b", 0, 0.25, 0.375], ["S", "16f", 0.3506, 0, 0]], "relaxed_in": "r²SCAN", "starting_structure": "a measured one from the Crystallography Open Database"}, "values": {"host_band_gap_eV": 3.74, "stable_charges": [2, 1, 0, -1, -3], "further_charges_may_be_stable": true, "transition_levels": [{"charges": "+2/+1", "above_valence_band_eV": 0.09, "below_conduction_band_eV": 3.65}, {"charges": "+1/0", "above_valence_band_eV": 0.71, "below_conduction_band_eV": 3.03}, {"charges": "0/-1", "above_valence_band_eV": 1.55, "below_conduction_band_eV": 2.19}, {"charges": "-1/-3", "above_valence_band_eV": 3.62, "below_conduction_band_eV": 0.13}], "formation_energy_with_fermi_level_at_valence_band_top_eV": {"+2": 1.02, "+1": 1.11, "0": 1.82, "-1": 3.37, "-2": 7.02, "-3": 10.61}, "formation_energy_with_fermi_level_in_mid_gap_eV": 1.5, "growth_for_these_energies": {"favours_the_defect": "most", "chemical_potentials_from_elements_at_0_K_eV": {"V": -2.33, "La": -5.78}, "in_equilibrium_with": ["solid SiO₂ from the Materials Project", "solid La₂Si₂O₇ from the Materials Project", "solid V₃S₄ from the Materials Project", "solid LaVO₄ from the Materials Project"]}, "unpaired_electrons": {"+2": null, "+1": 1, "0": 2, "-1": 3, "-3": 5}, "capture_of_a_carrier": {"charge_before": 0, "captures": "electron", "zero_phonon_line_eV": 2.19, "relaxation_energy_eV": 0.77, "mean_phonon_energy_meV": 45, "huang_rhys_factor": 17.0, "classical_barrier_to_nonradiative_capture_eV": 0.66, "emission_peak_if_radiative_eV": 1.43, "emission_width_at_300_K_eV": 0.52}}, "ground_state": {"method": "r²SCAN", "program": "our DFT code", "energy_above_hull_meV_per_atom": 0, "magnetic_order": "none"}, "notes_on_the_results": {"notes": ["Charges from +2 to −4 were calculated, in a supercell of 64 atoms whose images lie 11.2 Å apart. There, at one mean-value k-point, away from Γ, VASP relaxed 42 defect structures with PBEsol, and then, with r²SCAN, the best at each charge that the defect held. A relaxation stops, often at its first step in the second functional, once it is predicted to gain under 4 meV more in the first or 8 meV in the second, and that gain is counted. One that runs out of steps may have up to 50 meV left. The size correction (after Kumagai and Oba) uses a static permittivity of 17.3 to 18.4 by axis. Of two sites it is on the one that is lowest in PBEsol at a charge of +2. Its other charges were started only there, and on another site its levels may differ.", "Aligned by the mean electrostatic potential, HSE06's valence-band top lies 0.42 eV below r²SCAN's, and its conduction-band bottom 0.32 eV above r²SCAN's, whose gap is 3.01 eV with the supercell's settings. Unless it is said below, a deep level stays put while those edges move, so its depth changes by that edge's shift.", "The formation energies and levels are from single points in our DFT code with r²SCAN, at the same k-point, on the structures that VASP relaxed: the perfect cell's and the defect's at charges of +2, +1, 0, −1, −2 and −3. The elements' energies are our DFT code's too, as the chemical potentials are. The structures, the spins, the orbitals that decide which states count and the relaxation that follows a capture are VASP's. So are r²SCAN's own gap and band edges above, and the energy by which the perfect crystal traps a carrier, which therefore compares only roughly with the energies here. Any other structure's energy is VASP's, plus the two codes' difference at the nearest of those charges.", "The level (−1/−3) takes more than one electron at once, but there the charge −2 lies 0.03 eV higher, so near that a negative U isn't shown.", "At a charge of +2, it has 1 O at 1.94 Å and 3 S at 2.11 to 2.18 Å, where La had 3 O at 2.44 to 2.56 Å and 3 S at 2.92 Å (of which 2 O are now 3.18 to 3.36 Å away), and lies 0.8 Å off the site, and one S atom has moved 1.1 Å towards the defect's site. At a charge of +1, with one unpaired electron and 83% of the atoms' spin on one V, it has 2 O at 1.97 to 2.32 Å and 3 S at 2.27 to 2.31 Å, where La had 3 O at 2.44 to 2.56 Å and 3 S at 2.92 Å (of which 1 O is now 3.85 Å away and 1 S is now 4.01 Å away), and lies 1.1 Å off the site. At a charge of 0, with two unpaired electrons and 93% of the atoms' spin on one V, it has 2 O at 2.06 to 2.21 Å and 3 S at 2.37 to 2.50 Å, where La had 3 O at 2.44 to 2.56 Å and 3 S at 2.92 Å (of which 1 O is now 3.70 Å away and 1 S is now 3.88 Å away), and lies 1.0 Å off the site. At a charge of −1, with three unpaired electrons and 96% of the atoms' spin on one V, it has 2 O at 2.17 to 2.23 Å and 3 S at 2.54 to 2.64 Å, where La had 3 O at 2.44 to 2.56 Å and 3 S at 2.92 Å (of which 1 O is now 3.69 Å away and 1 S is now 3.85 Å away), and lies 1.0 Å off the site. At a charge of −3, with five unpaired electrons and 80% of the atoms' spin on one V, it has 3 S at 2.35 to 2.46 Å, where La had 3 O at 2.44 to 2.56 Å and 3 S at 2.92 Å (of which 3 O are now 4.01 to 4.20 Å away), and lies 1.6 Å off the site.", "Where a closed shell's last filled and first empty orbitals lay close in energy and were at least partly localised, our DFT code relaxed it in r²SCAN both without spin and as a triplet. For the charge of +2, where they lay 0.67 eV apart, the triplet lies 0.30 eV higher than the closed shell once the spread carriers have moved with the band edges (0.11 eV lower before). So the spin at +2 is unsure in r²SCAN. No state with opposed spins and no net moment was sought.", "At a charge of 0 the defect can capture an electron from the conduction-band bottom, which frees 2.19 eV. The atoms then move, by 2.6 amu^½ Å in mass-weighted distance, and give 0.77 eV to phonons, so the emission peaks at 1.43 eV. Of that relaxation, 0.29 eV is the correction for the cell's size, mostly for the ions' polarisation beyond it. The motion and its forces are only those within the cell. By the forces that set off that motion, the phonons' mean energy is 45 meV, and so the Huang–Rhys factor is 17. That makes the band 0.44 eV wide at half its height in the cold, and 0.52 eV at 300 K. The two states' parabolas cross 0.66 eV up, which is the classical barrier to capture without light. Any error in HSE06's gap passes into these energies. Stiff modes rule the phonons' mean energy, so the Huang–Rhys factor is a lower bound. This isn't the light of a transition within V's own d or f shells, which wasn't calculated. In our tests in GaN, this method's emission peaks were 0.15 to 0.9 eV too low.", "At a charge of +2 at least one starting structure didn't settle, or rearranged the whole cell, and is left out. Where V has a partly filled d or f shell, its levels are less sure, since r²SCAN misplaces such a shell. Much of the conduction-band bottom lies on La, whose 4f levels r²SCAN misplaces, so the defect's levels are less sure than usual. That near the valence-band top, and at so high a charge, (+2/+1) may not lie in the gap at all, given the error of the correction for the cell's size. That near the conduction-band bottom, and at so high a charge, (−1/−3) may not lie in the gap at all, given the error of the correction for the cell's size.", "O₂ is taken as no richer than at 1000 K and 1 bar, and all else is at 0 K. With the Fermi level less than 0.37 eV below the conduction-band bottom its energy is below zero, so it would form until it had pushed the Fermi level back.", "The size correction reaches 1.6 eV, so the energy at a charge of −3 is less sure. The level (+2/+1) lies inside r²SCAN's own valence band, and would leave the gap if it moved with that edge to HSE06's. The level (−1/−3) lies inside r²SCAN's own conduction band, and would leave the gap if it moved with that edge to HSE06's. By this method, the last hole at a charge of +2 and +1 is bound hardly more deeply, if at all, than one that traps itself in the perfect crystal, which gains 0.75 eV with its self-interaction avoided. So it may belong or pass to the host, and those charges may not be stable. Only the nearest neighbours are listed, so longer bonds may be left out. HSE06 often makes so wide a gap too narrow, by a few tenths of an eV or, in the widest, by over 2 eV, so levels may lie further from one edge or both than is given, and one just inside the true gap may be missed. The edges' error also passes into the formation energies of charged states, and of those with a shallow or localised carrier."]}, "run_times": {"this_property": ["Our DFT code, r²SCAN single point (64 atoms, 2×2×2 k-mesh): 18 s on 4 vCPUs (AMD EPYC 9R45).", "Our DFT code, HSE06 single point with band energies (64 atoms, 2×2×2 k-mesh, bands at 1 k-point): 7.5 min on 32 vCPUs (Intel Xeon).", "Our DFT code, r²SCAN single point with band energies (64 atoms, 16 k-points, bands at 4 k-points): 15 s on 16 vCPUs (Intel Xeon).", "Our DFT code, r²SCAN DFPT Γ-point phonons, permittivity and Born charges with their ground state (64 atoms, 16 k-points, further k-points of its own for the field's response): 5.3 min on 16 vCPUs (AMD EPYC).", "pydefect, finite-size charge corrections, 42 runs: 2 to 3 s each on 4 vCPUs, summing to 97 s.", "Our DFT code, r²SCAN relaxation of a supercell's atoms, to compare its spins, 2 runs (64 atoms, 1 k-point): 70 s (3 steps) and 14 min (spin-polarised, 17 steps) on 4 vCPUs (Intel Xeon).", "Our DFT code, r²SCAN single point, 7 runs (64 atoms, 1 k-point): from 20 s to 3.1 min (spin-polarised, charged cell) on 4 vCPUs (Intel Xeon), summing to 11 min.", "Its runs, timed or not, include those on the perfect crystal, and any on an element, but not those behind its hull of competing phases."]}}